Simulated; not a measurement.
{"subject": "Diffusion of one Rh adatom on one layer of pseudomorphic Rh on Ru(0001)", "series": ["Adatoms on one layer of pseudomorphic Rh on Ru(0001), in which the adatom changes", "Rh adatoms on Ru(0001), with a pseudomorphic cap beneath them, in which the cap changes"], "substrate": "The cell has Rh₁₆Ru₄₈ and one adatom, in 10.79 × 10.79 Å at 60°, and is 21.9 Å high. It was cut from the hcp crystal (a = 2.697 Å in r²SCAN+rVV10, and r²SCAN+rVV10's c/a of 1.577), with close-packed rows along x, and its lowest 32 atoms are held. The added element's arrangement is a chosen model, begun on the sites that continue the metal's own stacking, and wasn't compared with others, such as mixed, clustered or misfitted ones. The clean slab was relaxed in each semilocal method, also from one random shake, which found nothing lower by over 0.02 eV. No other reconstruction was tried, whatever the real face does.", "method": {"r²SCAN+rVV10": "Plane-wave PAW in the DFT code, with a cutoff of 450 eV (the middle of a smooth one), 3 × 3 k-points centred on Γ, Gaussian smearing of 0.15 eV extrapolated to zero, and a dipole correction. Spin is collinear, with a free moment. Each site and saddle is converged to 0.03 eV/Å on DFT's own forces, and each saddle's DFT curvature along its path is negative or nearly zero, unless a doubt says otherwise. Forces had an SCF tolerance of 1e-6 eV an atom, which is looser than the default. Each energy had the default, and the program's search for lower electronic states.", "PBEsol": "Converged in the same way at its own lattice constant (-0.2%), with a cutoff of 420 eV. Its points began at r²SCAN+rVV10's, and it had no search of its own for other sites or paths.", "RPBE": "Converged in the same way at its own lattice constant (+1.4%), with a cutoff of 420 eV. Its points began at r²SCAN+rVV10's, and it had no search of its own for other sites or paths.", "search": "The learned potential PET-MAD-S v1.6.0, corrected to this case's 12 r²SCAN+rVV10 points, proposed the structures. From 6 unlike places it found 2 sites and traced 2 paths between sites, and 4 exchanges with one surface atom, of which DFT followed the lowest if it came within about 0.6 eV of the hops. Every energy here is DFT's, but which sites a saddle joins, and the stability of each point in other directions, rest on that corrected potential. An exchange that DFT didn't follow can still end far below the adatom's lowest site.", "left_out": "The energies have no zero-point or thermal part, and no spin–orbit coupling. The cell is neutral, and the surface has no defects but those named."}, "known_errors": ["No measurement on a strained, capped, alloyed or partly covered metal was compared. Against 87 measured barriers on flat faces, mostly of metals, r²SCAN+rVV10's median error is 26% (0.08 eV), more often too high than too low, which misses our mark of 20%. Between cases that share an adatom or a substrate and differ by over 0.1 eV, it has the right order in 169 of 186 pairs, with a mean error of 47% of the mean difference. The measurements have errors too, and those of different laboratories sometimes differ severalfold. On the 67 that all three have, the median errors are 25% in r²SCAN+rVV10, 26% in PBEsol and 19% in RPBE.", "Against 26 measured adsorption energies of metal atoms, nearly all on metals, r²SCAN+rVV10's median error is 26% (0.53 eV; always guessing the measured median gives 15%), and it binds too strongly in 21. That misses our mark of 10%.", "A harder search from other starts, begun on another potential, was made for 24 random cases of this sort. It changed none of 31 barriers by over 0.03 eV, and 2 more had a value in only one of the searches. Rearranged structures are only met by chance, and it met one over 0.1 eV below the usual search's lowest in 1 of those cases. In one its lowest site was 1.6 eV (20%) higher.", "In 15 random cases on flat metals, two more layers with a finer k-mesh and more vacuum changed barriers by a mean of 0.01 eV (2% of their mean size) and at most 0.03 eV, and adsorption energies by a mean of 0.04 eV (1% or less of their mean size) and at most 0.14 eV. In 1 case the larger cell gave no barrier. In one more the two cells' lowest sites were unlike structures, 2.8 eV apart.", "In 11 random cases on flat metals, a wider cell changed barriers by a mean of 0.01 eV (3% of their mean size) and at most 0.07 eV, and adsorption energies by a mean of 0.04 eV (1% of their mean size) and at most 0.11 eV. In one more the two cells' lowest sites were unlike structures, 1.1 eV apart."], "meanings": "An adsorption energy is from the clean slab and the free atom, and is negative where the atom binds. A barrier for hopping is the highest saddle on the lowest route that was found from the adatom's lowest site to a copy of it, less that site's energy. A structure counts as rearranged, and not as a site, if an atom of the slab has left its place, or if the adatom lies over 2 Å below where it would touch the slab from above (by covalent radii).", "energies_eV": {"barrier for hopping, in the easiest direction": {"r²SCAN+rVV10": 0.143, "PBEsol": 0.175, "RPBE": 0.152}, "adsorption energy": {"r²SCAN+rVV10": -4.153, "PBEsol": -4.969, "RPBE": -3.651}}, "agreement_between_methods": ["The barrier for hopping spans 0.032 eV among these 3 methods, or 20% of their mean size.", "The adsorption energy spans 1.318 eV among these 3 methods, or 31% of their mean size.", "They agree on the sign of each energy that more than one of them gives."], "rates_per_second": {"about": "At 25, 100, 250 and 400 °C, for crossing one copy of that saddle from the site that its barrier counts from, by transition-state theory with no tunnelling or recrossing. Every method takes r²SCAN+rVV10's prefactors, which treat the adatom alone, on a held slab, as a quantum harmonic oscillator. The prefactors haven't been checked against measurements, and an error of 0.1 eV in a barrier changes a rate 49-fold at 25 °C and 5.6-fold at 400 °C.", "hopping, in the easiest direction": {"prefactor": "2.0e12, 2.0e12, 2.0e12, 2.0e12 (from vibrations of 2.4, 2.4 and 5.6 THz at the site, and 2.8 and 5.6 THz across the saddle)", "note": "The barrier is under 3 kT from 400 °C in r²SCAN+rVV10 and RPBE. The motion is then no longer by separate hops, and the rate is only a scale.", "r²SCAN+rVV10": "7.5e9, 2.3e10, 8.2e10, 1.7e11", "PBEsol": "2.2e9, 8.5e9, 4.0e10, 9.6e10", "RPBE": "5.3e9, 1.7e10, 6.7e10, 1.4e11", "fastest_over_slowest": "3.5, 2.7, 2, 1.7"}}, "routes_in_r²SCAN+rVV10": {"barrier for hopping, in the easiest direction": "Routes of this height span the whole plane. On the corrected potential one of them has 2 moves, of 1.6 and 1.6 Å, and advances by (-1.4, 2.3) Å."}, "sites_and_saddles_in_r²SCAN+rVV10": {"lowest site": {"place": "an hcp hollow (above an atom of the second layer)", "nearest_neighbours_A": "3 Rh at 2.48", "height_over_the_clean_slab's_outermost_atom_A": 1.91, "most_displaced_atom_of_the_slab": "Rh, by 0.03 Å", "adatom's_Bader_charge_e": 0.0, "adatom's_Hirshfeld_moment_muB": 0.89, "cell's_moment_muB": 1.44, "change_in_the_work_function_eV": -0.4, "atoms_around_the_adatom_A": "Rh 0.00 0.00 0.00; Rh 0.00 1.59 -1.91; Rh -1.37 -0.79 -1.91; Rh 1.37 -0.79 -1.91; Rh -2.70 1.56 -1.90; Rh 2.70 1.56 -1.90; Rh 0.00 -3.12 -1.90; Ru 0.00 0.00 -4.05"}, "saddle of the hop": {"energy_over_the_lowest_site_eV": 0.143, "place": "a bridge", "nearest_neighbours_A": "2 Rh at 2.43, 1 Rh at 2.90", "height_over_the_clean_slab's_outermost_atom_A": 1.96, "most_displaced_atom_of_the_slab": "Rh, by 0.07 Å", "adatom's_Bader_charge_e": 0.02, "adatom's_Hirshfeld_moment_muB": 1.06, "cell's_moment_muB": 0.88, "change_in_the_work_function_eV": -0.42, "adatom's_rough_share_of_the_motion_along_the_path": 0.98, "atoms_around_the_adatom_A": "Rh 0.00 0.00 0.00; Rh 1.39 0.08 -1.99; Rh -1.39 0.08 -1.99; Rh 0.00 -2.19 -1.91; Rh 0.00 2.39 -1.93; Rh 2.71 -2.25 -1.95; Rh -2.71 -2.25 -1.95; Rh 2.70 2.44 -1.95; Rh -2.70 2.44 -1.95; Ru 0.00 0.88 -4.10"}, "other site 1": {"energy_over_the_lowest_site_eV": 0.098, "place": "an fcc hollow (above no atom of the second layer)", "nearest_neighbours_A": "3 Rh at 2.51", "height_over_the_clean_slab's_outermost_atom_A": 1.99, "most_displaced_atom_of_the_slab": "Ru, by 0.02 Å", "adatom's_Bader_charge_e": 0.01, "adatom's_Hirshfeld_moment_muB": 0.9, "cell's_moment_muB": 1.13, "change_in_the_work_function_eV": -0.42, "atoms_around_the_adatom_A": "Rh 0.00 0.00 0.00; Rh -1.34 0.77 -1.97; Rh 1.34 0.77 -1.97; Rh 0.00 -1.55 -1.97; Rh 0.00 3.12 -1.97; Rh -2.70 -1.56 -1.97; Rh 2.70 -1.56 -1.97"}}, "clean_surface": {"work_function_eV": {"r²SCAN+rVV10": 5.1, "PBEsol": 5.18, "RPBE": 4.85}, "top_layer's_d_band_centre_from_the_Fermi_level_eV": {"r²SCAN+rVV10": {"Rh": -1.98}}}, "free_atom": {"moment_muB": {"r²SCAN+rVV10": 3.0, "PBEsol": 3.0, "RPBE": 3.0}}, "run_times": ["r²SCAN+rVV10 relaxation of a bulk metal in the DFT code (2 atoms): 12 s on 8 vCPUs (AMD EPYC).", "r²SCAN+rVV10 relaxation of a clean slab (64 atoms): 350 s on 16 vCPUs (AMD EPYC).", "search for sites and paths on the learned potential PET-MAD-S v1.6.0 (65 atoms): 255 s on 8 vCPUs (AMD EPYC).", "r²SCAN+rVV10 single points that steer the search in the DFT code, 2 runs (65 atoms): 171 to 172 s each on 16 vCPUs (AMD EPYC).", "search for sites and paths on the learned potential PET-MAD-S v1.6.0, corrected to the DFT points so far, 2 runs (65 atoms): 241 to 297 s each on 8 vCPUs (AMD EPYC).", "r²SCAN+rVV10 points that settle a minimum, and its search for lower states, in the DFT code, 2 runs (65 atoms): 426 to 637 s each on 16 vCPUs (AMD EPYC).", "r²SCAN+rVV10 points that settle a saddle, and its search for lower states, in the DFT code (65 atoms): 483 s on 16 vCPUs (AMD EPYC).", "r²SCAN+rVV10 single point of a clean slab, with the search for lower states, in the DFT code (64 atoms): 343 s on 16 vCPUs (AMD EPYC).", "r²SCAN+rVV10 states of a free atom in the DFT code (1 atoms): 35 s on 8 vCPUs (AMD EPYC).", "r²SCAN+rVV10 single points for the adatom's vibrations in the DFT code, 2 runs (65 atoms): 351 to 398 s each on 16 vCPUs (AMD EPYC).", "PBEsol relaxation of a bulk metal in the DFT code (2 atoms): 8 s on 8 vCPUs (AMD EPYC).", "PBEsol relaxation of a clean slab, 2 runs (64 atoms): 11 to 183 s each on 16 vCPUs (AMD EPYC).", "PBEsol single point of a clean slab, with the search for lower states, in the DFT code (64 atoms): 203 s on 16 vCPUs (AMD EPYC).", "PBEsol states of a free atom in the DFT code (1 atoms): 15 s on 8 vCPUs (AMD EPYC).", "PBEsol points that settle a minimum, and its search for lower states, in the DFT code, 2 runs (65 atoms): 374 to 405 s each on 16 vCPUs (Intel Xeon).", "PBEsol points that settle a saddle, and its search for lower states, in the DFT code (65 atoms): 1,276 s on 16 vCPUs (Intel Xeon).", "RPBE relaxation of a bulk metal in the DFT code (2 atoms): 8 s on 8 vCPUs (AMD EPYC).", "RPBE relaxation of a clean slab, 2 runs (64 atoms): 17 to 183 s each on 16 vCPUs (AMD EPYC).", "RPBE single point of a clean slab, with the search for lower states, in the DFT code (64 atoms): 189 s on 16 vCPUs (AMD EPYC).", "RPBE states of a free atom in the DFT code (1 atoms): 13 s on 8 vCPUs (AMD EPYC).", "RPBE points that settle a minimum, and its search for lower states, in the DFT code, 2 runs (65 atoms): 538 to 612 s each on 16 vCPUs (AMD EPYC, Intel Xeon).", "RPBE points that settle a saddle, and its search for lower states, in the DFT code (65 atoms): 292 s on 16 vCPUs (AMD EPYC)."]}